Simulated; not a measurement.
{"formula": "Ca4MgTa3N8", "space_group": "R-3m", "property": "Bader charges", "method": {"name": "r²SCAN, with Bader's analysis of the density", "program": "our DFT code", "known_error": "In our tests on over 100 crystals, our DFT code's and VASP's mean charges of an element differed by 0.01 e in the median, and by about 0.3 e at most, in perchlorates, where our DFT code's match a calculation with all the electrons."}, "notes": ["A Bader charge is not an oxidation state: in a salt it's usually smaller, and in an alloy it also counts how the atoms share the space.", "Our own script averages the atoms' charges, and gives any maximum of the density on a bond between two like atoms of a non-metal or metalloid to those atoms.", "Electrons between the atoms, as in an electride, count as an atom's unless the density has a maximum there.", "The values leave out spin–orbit coupling."], "structure": {"cell": {"a": 6.375, "c": 16.499}, "sites": [["Ca", "3a", 0, 0, 0], ["Ca", "9e", 0.5, 0, 0], ["Mg", "3b", 0, 0, 0.5], ["Ta", "9d", 0.5, 0, 0.5], ["N", "6c", 0, 0, 0.2376], ["N", "18h", 0.159, 0.841, 0.0973]], "relaxed_in": "r²SCAN", "starting_structure": "a calculated one from the Alexandria database"}, "values": {"mean_charges_e": {"Ca": 1.4, "Mg": 1.72, "Ta": 2.49, "N": -1.85}, "mean_basin_volumes_Å3": {"Ca": 11.2, "Mg": 4.8, "Ta": 10.3, "N": 14.1}}, "ground_state": {"method": "r²SCAN", "program": "our DFT code", "energy_above_hull_meV_per_atom": 29, "magnetic_order": "none"}, "notes_on_the_results": {"notes": ["The remaining notes are on the crystal's structure and ground state.", "The ground state's Fermi level lies about 0.9 eV above a gap of about 0.5 eV, with 1 electron between them for every 16 atoms."]}, "run_times": {"this_property": ["Our DFT code, r²SCAN single point with Bader charges (16 atoms, 11×11×11 k-mesh): 26 s on 16 vCPUs (Intel Xeon)."]}}